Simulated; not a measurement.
{"formula": "KTlMgBr4", "space_group": "P2_1/m", "property": "relaxed structure and formation energy", "method": {"name": "r²SCAN+rVV10", "program": "our DFT code"}, "notes": ["A learned potential took the relaxation's first steps, and DFT finished it. No distortion of lower symmetry was looked for, except any that an order of spins or orbitals brings, so the crystal may be unstable against one.", "The values with spin–orbit coupling rest on a further run, with no atom moved. All the others leave it out. In our tests on six compounds, our DFT code and VASP differed by 0.01 eV per atom on average in the coupling's effect on the formation energy.", "The hull is built from a list of measured and predicted phases of these elements, in the same method. Most of those were relaxed by a learned potential and then loosely by DFT, which in a few left the potential's cell as it was.", "Without spin–orbit coupling, which lowers free atoms of Tl, Pb, Bi and Po, the cohesive energy is too high.", "A label such as Br1 counts that element's sites, in the structure's order.", "The formation energy is relative to bcc K, hcp Tl, hcp Mg and solid Br₂.", "Our list of phases has no other structure of this formula, so none was compared.", "Without spin–orbit coupling, the gap in r²SCAN+rVV10 of a halide of Tl or Pb is typically about 10% too narrow.", "With spin–orbit coupling a gap in r²SCAN+rVV10 is usually too narrow, so it needn't be nearer the real one than the gap without."], "values": {"formation_energy_eV_per_atom": -1.536, "energy_above_hull_meV_per_atom": 50, "cohesive_energy_eV_per_atom": 3.11, "band_gap_eV": 4.52, "gap_is_direct": false, "least_direct_gap_eV": 4.66, "density_g_per_cm3": 4.18, "volume_Å3_per_atom": 33.31, "magnetic_order": "none", "formation_energy_with_spin_orbit_eV_per_atom": -1.507, "band_gap_with_spin_orbit_eV": 4.17, "least_direct_gap_with_spin_orbit_eV": 4.24, "dimensions_of_bonding": 3, "is_polar": false, "nearest_neighbours_Å": {"Mg–Br": 2.47, "K–Br": 3.27, "Tl–Br": 3.31}, "neighbours": {"K": "8 Br (6 at 3.27 to 3.36 and 2 at 3.93 Å) and 2 Mg at 3.90 and 3.95 Å [1 more Br at 4.54 Å]", "Tl": "8 Br (6 at 3.31 to 3.40 and 2 at 3.85 Å)", "Mg": "4 Br (1 at 2.47, 1 at 2.48 and 2 at 2.49 Å) [MgBr₄ tetrahedron, angles 99 to 114°]", "Br1": "1 Mg at 2.47 Å, 1 K at 3.27 Å and 3 Tl (1 at 3.31 and 2 at 3.85 Å)", "Br2": "1 Mg at 2.48 Å, 3 K (1 at 3.31 and 2 at 3.93 Å) and 1 Tl at 3.33 Å", "Br3": "1 Mg at 2.49 Å, 2 K at 3.32 and 3.36 Å and 2 Tl at 3.39 and 3.40 Å"}, "lowest_mixture_of_other_formulas": [{"formula": "KMgBr3", "space_group": "Pnma", "share_of_atoms": 0.714, "formation_energy_eV_per_atom": -1.839, "structure_is_from": "Alexandria"}, {"formula": "TlBr", "space_group": "Pm-3m", "share_of_atoms": 0.286, "formation_energy_eV_per_atom": -0.954, "structure_is_from": "the Materials Project"}], "energy_above_that_mixture_meV_per_atom": 50}, "structure": {"cell": {"a": 7.471, "b": 7.366, "c": 8.917, "beta": 108.15}, "sites": [["K", "2e", 0.2253, 0.25, 0.0583], ["Tl", "2e", 0.2591, 0.25, 0.5641], ["Mg", "2e", 0.775, 0.25, 0.2008], ["Br", "2e", 0.584, 0.25, 0.3825], ["Br", "2e", 0.5861, 0.25, 0.9172], ["Br", "4f", -0.0029, 0.0066, 0.7434]], "relaxed_in": "r²SCAN+rVV10", "before_relaxation": {"source": "a calculated one from the Alexandria database", "space_group": "P2_1/m", "cell": {"a": 7.737, "b": 7.602, "c": 9.162, "beta": 108.15}, "sites": [["K", "2e", 0.2205, 0.25, 0.0593], ["Tl", "2e", 0.2584, 0.25, 0.5633], ["Mg", "2e", 0.7615, 0.25, 0.1988], ["Br", "2e", 0.5735, 0.25, 0.3754], ["Br", "2e", 0.5755, 0.25, 0.9209], ["Br", "4f", 0.0144, 0.0013, 0.7458]]}}, "notes_on_the_results": {"notes": ["Through its 8 Br, Tl shares edges with 4 Tl and 3 Mg, and corners with 2 Tl and 2 Mg. Through its 4 Br, Mg shares edges with 3 Tl, and corners with 2 Tl. That count leaves out K.", "No moments survive from a start with parallel spins.", "The band gap is indirect, from a point near k = (0.03, 0.38, 0.48) to the zone-boundary point k = (0, 0, 0.5). The least direct gap lies at a point near k = (0, 0.08, 0.5). Here k is in the reciprocal axes of the conventional cell."], "on_the_method": {"known_error": "On compounds with a large volume per atom in our tests, it missed measured formation enthalpies by 0.06 eV per atom and volumes by 1.7% on average. Its competing phases and elements may have used any of our builds. Put on one zero, their energies agreed within 0.13 meV per atom in nine of ten, but about one magnetic run in fifty ended in another state."}}, "run_times": {"relaxation_and_ground_state": ["The learned potential PET-MAD, first guess at the structure, which DFT may not use (14 atoms): 13 s on 4 vCPUs (Intel Xeon).", "Our DFT code, r²SCAN+rVV10 single point (14 atoms, 3×3×3 k-mesh, spin-polarised): 8 s on 16 vCPUs (Intel Xeon).", "Our DFT code, r²SCAN+rVV10 single point (14 atoms, 18 k-points): 10 s on 4 vCPUs (Intel Xeon).", "Our DFT code, r²SCAN+rVV10 relaxation, 2 runs (14 atoms): 11 s (3×3×3 k-mesh, 7 steps) and 20 s (90 k-points, 2 steps) on 16 vCPUs (Intel Xeon).", "Our DFT code, r²SCAN+rVV10 single point with band energies, 3 runs (14 atoms, 3×3×3 k-mesh): from 16 s (bands at 24 k-points) to 22 s (bands at 31 k-points) on 16 vCPUs (Intel Xeon), summing to 56 s.", "Our DFT code, r²SCAN+rVV10+SOC single point with band energies, 2 runs (14 atoms, 18 k-points): 15 s (bands at 16 k-points) and 18 s (with a search for the band edges over many further k-points) on 16 vCPUs (Intel Xeon).", "Together these used 36 vCPU-minutes."]}}